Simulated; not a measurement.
{"formula": "Ta2SiC", "space_group": "P6_3/mmc", "property": "electric field gradients and quadrupole couplings", "method": {"name": "r²SCAN", "program": "dft", "known_error": "In our tests on 74 crystals, 83 quadrupole couplings of various elements lay typically 10% from the measured ones, and within 25% four times in five, though small ones can be far off."}, "notes": ["The gradients are for atoms at rest. Vzz is the tensor's principal value of largest size. A coupling is the size of eQVzz/h, for the isotope's tabulated quadrupole moment Q (Stone, IAEA, INDC(NDS)-0833, 2021).", "Spin–orbit coupling is left out, which can move the gradients at and beside Ta. In our tests it moved some heavy elements' by next to nothing, and Bi's in Bi₂Se₃ by over half."], "caution": "Some of these results are doubtful; see the notes after them.", "values": {"sites": {"Ta": {"Vzz_1e21_V_per_m2": 0.21, "asymmetry": 0.0, "Vzz_axis": "along c", "isotope": "181Ta", "quadrupole_coupling_size_MHz": 16.2, "highest_NQR_line_MHz": 3.47}, "Si": {"Vzz_1e21_V_per_m2": -4.41, "asymmetry": 0.0}, "C": {"Vzz_1e21_V_per_m2": -0.06, "asymmetry": 0.0}}}, "structure": {"cell": {"a": 3.217, "c": 12.246}, "sites": [["Ta", "4f", "1/3", "2/3", 0.5971], ["Si", "2c", "1/3", "2/3", 0.25], ["C", "2a", 0, 0, 0]], "relaxed_in": "r²SCAN", "starting_structure": "a calculated one from the Open Quantum Materials Database"}, "ground_state": {"method": "r²SCAN", "program": "dft", "energy_above_hull_meV_per_atom": 68, "magnetic_order": "none"}, "notes_on_the_results": {"notes": ["By Löwdin's projections, Ta's d orbitals hold 4.03 electrons, and dxy + dx²−y² − (dxz + dyz)/2 − dz² is −0.05, with z along the axis of Vzz. These counts move charge from anions to cations, so they compare only between sites with like neighbours, and to about 0.03 electron. A positive imbalance makes Vzz more positive, but uneven p orbitals, which aren't counted, often outweigh it.", "At Si and C, a coarser mesh of k-points may change the gradient by up to a quarter, or by 0.04 × 10²¹ V/m² where it is small."]}, "run_times": {"this_property": ["r²SCAN single point with electric field gradients (8 atoms, 4,375 k-points): 7 s on 16 vCPUs (AMD EPYC).", "r²SCAN single point with electric field gradients (8 atoms, 2,400 k-points): 13 s on 4 vCPUs (AMD EPYC).", "r²SCAN single point (8 atoms, 900 k-points): 8 s on 4 vCPUs (AMD EPYC).", "Together these used 3.3 vCPU-minutes."]}}